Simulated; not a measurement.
{"formula": "Cs2PbCrBr6", "space_group": "I4/mmm", "property": "orbital make-up of the electronic states", "method": {"name": "r²SCAN+U+rVV10 (U = 1 eV on Cr), with Löwdin's projections of the states", "program": "our DFT code", "known_error": "In our tests on eleven compounds of Cr to Ni, VASP's U, which acts on other orbitals than our DFT code's, gave the d states 1 to 9 points more of the valence edge, in one made the lowest empty state another band's, and moved the d states' centre up by up to 0.4 eV and the anion's p down by up to 0.6 in the five where those were compared, while another choice of orbitals often changes a share by 10 to 60% of itself."}, "notes": ["Our DFT code projects the states on free atoms' orbitals, made orthogonal by Löwdin's method, and our own script averages over energy, so counts and shares are approximate.", "A shell's centre is the mean energy of the middle 80% of its filled states, over all its element's atoms, and its marks are the means around their 10% and 90% points. Its count includes its share of the bonds, so a formally empty shell has one too.", "Energies are from the valence-band top, and states are counted down to −17 eV. A shell may have gaps between its marks, so its centre is a mean and needn't be a level. Weight in a distant band can pull a mark far out, and the centre too.", "The U lowers the filled states of the shell that it acts on and raises the empty ones, so these figures depend on its size.", "The shares of the highest filled and the lowest empty state are means over any states that are degenerate with them. Those within 0.3 eV can differ, since a flatter band nearby can outweigh that state.", "The rest of the states lies in shells that aren't named, such as most elements' outer s, or in no orbital, as between the atoms. Most metals' empty p shells aren't projected on, so their neighbours' counts and shares take in part of that weight.", "The empty d shell of Cs isn't projected on, so the other atoms' shares take in part of that weight.", "These states are calculated without spin–orbit coupling, which would split Br 4p, Cs 5p and Pb 6p, and could mix or swap the make-up of the band edges.", "The remaining notes are on the crystal's structure and ground state.", "In our tests on five chlorides and bromides, the gap in r²SCAN with a U was up to 1.5 eV too narrow.", "r²SCAN+U+rVV10 can choose the wrong magnetic order, or give one to a crystal that really has none.", "With a U, an order of the d orbitals can distort a crystal far more than it really does."], "caution": "The crystal's structure or ground state is in some doubt; see the notes after the results.", "structure": {"cell": {"a": 7.976, "c": 10.986}, "sites": [["Cs", "4d", 0, 0.5, 0.25], ["Pb", "2a", 0, 0, 0], ["Cr", "2b", 0, 0, 0.5], ["Br", "4e", 0, 0, 0.2693], ["Br", "8h", 0.2611, 0.2611, 0]], "relaxed_in": "r²SCAN+U+rVV10 (U = 1 eV on Cr)", "starting_structure": "a calculated one from the Alexandria database"}, "values": {"filled_shells": {"Cs 5p": {"electrons_per_atom": 6.0, "centre_eV": -8.9, "lower_mark_eV": -8.9, "upper_mark_eV": -8.9}, "Pb 6s": {"electrons_per_atom": 1.9, "centre_eV": -8.22, "lower_mark_eV": -10.1, "upper_mark_eV": -2.6}, "Pb 6p": {"electrons_per_atom": 1.4, "centre_eV": null, "lower_mark_eV": null, "upper_mark_eV": -2.9}, "Cr 3d": {"electrons_per_atom": 4.6, "centre_eV": -2.75, "lower_mark_eV": -4.6, "upper_mark_eV": -1.0}, "Br 4p": {"electrons_per_atom": 5.6, "centre_eV": -3.49, "lower_mark_eV": -5.1, "upper_mark_eV": -2.5}}, "shares_within_0.3_eV_of_the_valence_band_top_percent": {"Cr 3d": 48, "Br 4p": 40, "Pb 6s": 6, "Pb 6p": 3, "the rest": 4}, "shares_within_0.3_eV_of_the_conduction_band_bottom_percent": {"Cr 3d": 63, "Br 4p": 15, "Pb 6p": 13, "Pb 6s": 1, "the rest": 8}, "shares_of_the_highest_filled_state_percent": {"Cr 3d": 46, "Br 4p": 44, "Pb 6s": 7, "the rest": 2}, "shares_of_the_lowest_empty_state_percent": {"Cr 3d": 66, "Pb 6p": 15, "Br 4p": 10, "the rest": 9}}, "ground_state": {"method": "r²SCAN+U+rVV10", "program": "our DFT code", "energy_above_hull_meV_per_atom": 34, "magnetic_order": "antiferromagnetic", "kind_of_order_is_decided_in_this_method": false}, "notes_on_the_results": {"notes": ["Part of Pb 6p lies far down, among the s bands, which pull its lower mark down to −15.8 eV, and can pull its centre too, which comes out at −6.31 eV, so neither is given as a value.", "The highest energy at which Cs 5p holds most of the states is −8.81 eV, and the next band begins 2.80 eV above that.", "The remaining notes are on the crystal's structure and ground state.", "The crystal's relaxation began in space group Fm-3m with 10 atoms in the primitive cell, and didn't keep that symmetry.", "The magnetic order is undecided, since the lowest states are too close to rank with confidence. The spins lie 7.9 Å or more apart and hardly couple, so they would be paramagnetic at all but the lowest temperatures.", "The electrons with a U may settle in several states, and this is the lowest that a search found in this cell."]}, "run_times": {"this_property": ["Our DFT code, r²SCAN+U+rVV10 single point with density of states (20 atoms, 100 k-points, 245-point k-mesh for the density of states, spin-polarised): 73 s on 16 vCPUs (Intel Xeon)."]}}